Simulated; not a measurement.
{"series": "Core levels after adsorption of CHF3 on bare oxides", "what_changes": "the oxide", "about": "These values are gathered from the members' own records, and the series may have further members that aren't given here. A pair of members is compared in the methods that have both. The methods disagree on it if two put it in opposite orders, each by more than any stated margin, and it's otherwise too close to tell if one is within that margin. Signs are counted likewise. A percentage is null where the mean size is within the margin. Agreement between methods doesn't show that they're right.", "quantities": [{"quantity": "F 1s binding energy from the clean face's vacuum level, in eV", "methods_and_checks": ["Plane-wave PAW DFT in VASP 6.6.1, as the difference of total energies with and without a core hole, corrected on a surface for the hole's periodic images. Each functional takes the same structure, which r²SCAN+rVV10 in our DFT code relaxed, mostly from a learned potential's proposal. Each element's binding energies are tied to one measured line, so the functionals' agreement on their size shows little, and it's their changes between members that test them. The runs have a frozen core, and on our test molecules r²SCAN's 2p shifts of Al, Si, P and S were on average 6 to 7% larger than all-electron PySCF's, by up to 0.6 eV, and some metals' were off by as large a share or more. A small shift whose initial- and final-state parts nearly cancel can be off by a larger one. A member with unlike atoms of an element gives the sort that its note names. Unless the quantity names an element, that atom can be of another element from one member to the next, as the one that binds comes first. Outside metals each face has its own zero, its vacuum level, so a change of binding energy between faces includes that of their potentials, and spectra wouldn't show it as it stands. Members can differ in their site and coverage, and their own records have the known errors."], "members": [{"member": "bare α-Al₂O₃(0001)", "note": "1s of F in CHF3, bonded to C, and to Al of the surface; its sort is unchecked against measurements", "r²SCAN": 694.14, "HSE06": 694.11, "PBEsol": 694.05}, {"member": "bare anatase TiO₂(101)", "note": "1s of F in CHF3, bonded to C, and to Ti of the surface; its sort is unchecked against measurements", "r²SCAN": 693.39, "HSE06": 693.43, "PBEsol": 693.27}, {"member": "bare monoclinic ZrO₂(-111)", "note": "1s of F in CHF3, bonded to C, and to Zr of the surface; its sort is unchecked against measurements", "r²SCAN": 693.74, "HSE06": 693.75, "PBEsol": 693.64}, {"member": "bare monoclinic HfO₂(-111)", "note": "1s of F in CHF3, bonded to C, and to Hf of the surface; its sort is unchecked against measurements", "r²SCAN": 693.83, "HSE06": 693.83, "PBEsol": 693.73}], "agreement": {"margin": 0.1, "all methods": {"on_each_member's_sign": {"agree": 4, "disagree": 0}, "on_each_pair's_order": {"agree": 5, "disagree": 0, "too_close_to_tell": 1}}, "HSE06 against r²SCAN": {"on_each_member's_sign": {"agree": 4, "disagree": 0}, "on_each_pair's_order": {"agree": 5, "disagree": 0, "too_close_to_tell": 1}, "mean_difference": 0.005, "mean_absolute_difference_as_percent_of_the_mean_size": 0.0, "mean_absolute_difference_in_changes_between_members_as_percent_of_their_mean_size": 9.4}, "PBEsol against r²SCAN": {"on_each_member's_sign": {"agree": 4, "disagree": 0}, "on_each_pair's_order": {"agree": 5, "disagree": 0, "too_close_to_tell": 1}, "mean_difference": -0.103, "mean_absolute_difference_as_percent_of_the_mean_size": 0.0, "mean_absolute_difference_in_changes_between_members_as_percent_of_their_mean_size": 3.8}}}, {"quantity": "shift from free CHF3's F bonded to C, in eV", "methods_and_checks": ["Plane-wave PAW DFT in VASP 6.6.1, as the difference of total energies with and without a core hole, corrected on a surface for the hole's periodic images. Each functional takes the same structure, which r²SCAN+rVV10 in our DFT code relaxed, mostly from a learned potential's proposal. Each element's binding energies are tied to one measured line, so the functionals' agreement on their size shows little, and it's their changes between members that test them. The runs have a frozen core, and on our test molecules r²SCAN's 2p shifts of Al, Si, P and S were on average 6 to 7% larger than all-electron PySCF's, by up to 0.6 eV, and some metals' were off by as large a share or more. A small shift whose initial- and final-state parts nearly cancel can be off by a larger one. A member with unlike atoms of an element gives the sort that its note names. Unless the quantity names an element, that atom can be of another element from one member to the next, as the one that binds comes first. Outside metals each face has its own zero, its vacuum level, so a change of binding energy between faces includes that of their potentials, and spectra wouldn't show it as it stands. Members can differ in their site and coverage, and their own records have the known errors."], "members": [{"member": "bare α-Al₂O₃(0001)", "note": "1s of F in CHF3, bonded to C, and to Al of the surface; counted from free CHF3's F bonded to C; its sort is unchecked against measurements", "r²SCAN": -0.42, "HSE06": -0.45, "PBEsol": -0.5}, {"member": "bare anatase TiO₂(101)", "note": "1s of F in CHF3, bonded to C, and to Ti of the surface; counted from free CHF3's F bonded to C; its sort is unchecked against measurements", "r²SCAN": -1.17, "HSE06": -1.14, "PBEsol": -1.28}, {"member": "bare monoclinic ZrO₂(-111)", "note": "1s of F in CHF3, bonded to C, and to Zr of the surface; counted from free CHF3's F bonded to C; its sort is unchecked against measurements", "r²SCAN": -0.81, "HSE06": -0.81, "PBEsol": -0.91}, {"member": "bare monoclinic HfO₂(-111)", "note": "1s of F in CHF3, bonded to C, and to Hf of the surface; counted from free CHF3's F bonded to C; its sort is unchecked against measurements", "r²SCAN": -0.72, "HSE06": -0.74, "PBEsol": -0.82}], "agreement": {"margin": 0.1, "all methods": {"on_each_member's_sign": {"agree": 4, "disagree": 0}, "on_each_pair's_order": {"agree": 5, "disagree": 0, "too_close_to_tell": 1}}, "HSE06 against r²SCAN": {"on_each_member's_sign": {"agree": 4, "disagree": 0}, "on_each_pair's_order": {"agree": 5, "disagree": 0, "too_close_to_tell": 1}, "mean_difference": -0.005, "mean_absolute_difference_as_percent_of_the_mean_size": 2.6, "mean_absolute_difference_in_changes_between_members_as_percent_of_their_mean_size": 8.5}, "PBEsol against r²SCAN": {"on_each_member's_sign": {"agree": 4, "disagree": 0}, "on_each_pair's_order": {"agree": 5, "disagree": 0, "too_close_to_tell": 1}, "mean_difference": -0.0975, "mean_absolute_difference_as_percent_of_the_mean_size": 12.5, "mean_absolute_difference_in_changes_between_members_as_percent_of_their_mean_size": 3.8}}}, {"quantity": "C 1s binding energy from the clean face's vacuum level, in eV", "methods_and_checks": ["Plane-wave PAW DFT in VASP 6.6.1, as the difference of total energies with and without a core hole, corrected on a surface for the hole's periodic images. Each functional takes the same structure, which r²SCAN+rVV10 in our DFT code relaxed, mostly from a learned potential's proposal. Each element's binding energies are tied to one measured line, so the functionals' agreement on their size shows little, and it's their changes between members that test them. The runs have a frozen core, and on our test molecules r²SCAN's 2p shifts of Al, Si, P and S were on average 6 to 7% larger than all-electron PySCF's, by up to 0.6 eV, and some metals' were off by as large a share or more. A small shift whose initial- and final-state parts nearly cancel can be off by a larger one. A member with unlike atoms of an element gives the sort that its note names. Unless the quantity names an element, that atom can be of another element from one member to the next, as the one that binds comes first. Outside metals each face has its own zero, its vacuum level, so a change of binding energy between faces includes that of their potentials, and spectra wouldn't show it as it stands. Members can differ in their site and coverage, and their own records have the known errors."], "members": [{"member": "bare α-Al₂O₃(0001)", "note": "1s of C in CHF3, bonded to H and 3 F; its own record has a doubt; its sort is unchecked against measurements. Its energy was slow to settle, probably as electrons drifted into a level that the hole pulls down, so every functional's value may include some or all of that transfer. Its values, but for PBEsol's, are from a second start, which stops sooner, with less transfer of electrons, and where a transfer is real the first may be the better.", "HSE06": 298.49, "PBEsol": 297.87}, {"member": "bare anatase TiO₂(101)", "note": "1s of C in CHF3, bonded to H and 3 F; its sort is unchecked against measurements", "r²SCAN": 297.79, "HSE06": 298.03, "PBEsol": 297.49}, {"member": "bare monoclinic ZrO₂(-111)", "note": "1s of C in CHF3, bonded to H and 3 F; its own record has a doubt; its sort is unchecked against measurements. Its energy was slow to settle, probably as electrons drifted into a level that the hole pulls down, so every functional's value may include some or all of that transfer.", "HSE06": 298.09, "PBEsol": 297.56}, {"member": "bare monoclinic HfO₂(-111)", "note": "1s of C in CHF3, bonded to H and 3 F; its own record has a doubt; its sort is unchecked against measurements. Its energy was slow to settle, probably as electrons drifted into a level that the hole pulls down, so every functional's value may include some or all of that transfer.", "HSE06": 298.18, "PBEsol": 297.65}]}, {"quantity": "shift from free CHF3's C bonded to H and 3 F, in eV", "methods_and_checks": ["Plane-wave PAW DFT in VASP 6.6.1, as the difference of total energies with and without a core hole, corrected on a surface for the hole's periodic images. Each functional takes the same structure, which r²SCAN+rVV10 in our DFT code relaxed, mostly from a learned potential's proposal. Each element's binding energies are tied to one measured line, so the functionals' agreement on their size shows little, and it's their changes between members that test them. The runs have a frozen core, and on our test molecules r²SCAN's 2p shifts of Al, Si, P and S were on average 6 to 7% larger than all-electron PySCF's, by up to 0.6 eV, and some metals' were off by as large a share or more. A small shift whose initial- and final-state parts nearly cancel can be off by a larger one. A member with unlike atoms of an element gives the sort that its note names. Unless the quantity names an element, that atom can be of another element from one member to the next, as the one that binds comes first. Outside metals each face has its own zero, its vacuum level, so a change of binding energy between faces includes that of their potentials, and spectra wouldn't show it as it stands. Members can differ in their site and coverage, and their own records have the known errors."], "members": [{"member": "bare α-Al₂O₃(0001)", "note": "1s of C in CHF3, bonded to H and 3 F; counted from free CHF3's C bonded to H and 3 F; its own record has a doubt; its sort is unchecked against measurements. Its energy was slow to settle, probably as electrons drifted into a level that the hole pulls down, so every functional's value may include some or all of that transfer. Its values, but for PBEsol's, are from a second start, which stops sooner, with less transfer of electrons, and where a transfer is real the first may be the better.", "HSE06": -0.76, "PBEsol": -0.98}, {"member": "bare anatase TiO₂(101)", "note": "1s of C in CHF3, bonded to H and 3 F; counted from free CHF3's C bonded to H and 3 F; its sort is unchecked against measurements", "r²SCAN": -1.28, "HSE06": -1.22, "PBEsol": -1.37}, {"member": "bare monoclinic ZrO₂(-111)", "note": "1s of C in CHF3, bonded to H and 3 F; counted from free CHF3's C bonded to H and 3 F; its own record has a doubt; its sort is unchecked against measurements. Its energy was slow to settle, probably as electrons drifted into a level that the hole pulls down, so every functional's value may include some or all of that transfer.", "HSE06": -1.16, "PBEsol": -1.3}, {"member": "bare monoclinic HfO₂(-111)", "note": "1s of C in CHF3, bonded to H and 3 F; counted from free CHF3's C bonded to H and 3 F; its own record has a doubt; its sort is unchecked against measurements. Its energy was slow to settle, probably as electrons drifted into a level that the hole pulls down, so every functional's value may include some or all of that transfer.", "HSE06": -1.07, "PBEsol": -1.2}]}, {"quantity": "shift from the substrate's own line, of a surface atom that the species has changed, in eV", "methods_and_checks": ["Plane-wave PAW DFT in VASP 6.6.1, as the difference of total energies with and without a core hole, corrected on a surface for the hole's periodic images. Each functional takes the same structure, which r²SCAN+rVV10 in our DFT code relaxed, mostly from a learned potential's proposal. Each element's binding energies are tied to one measured line, so the functionals' agreement on their size shows little, and it's their changes between members that test them. The runs have a frozen core, and on our test molecules r²SCAN's 2p shifts of Al, Si, P and S were on average 6 to 7% larger than all-electron PySCF's, by up to 0.6 eV, and some metals' were off by as large a share or more. A small shift whose initial- and final-state parts nearly cancel can be off by a larger one. A member with unlike atoms of an element gives the sort that its note names. Unless the quantity names an element, that atom can be of another element from one member to the next, as the one that binds comes first. Outside metals each face has its own zero, its vacuum level, so a change of binding energy between faces includes that of their potentials, and spectra wouldn't show it as it stands. Members can differ in their site and coverage, and their own records have the known errors."], "members": [{"member": "bare α-Al₂O₃(0001)", "note": "2p3/2 of surface Al bonded to 3 O, and to F of the species; its sort is unchecked against measurements", "r²SCAN": 0.35, "HSE06": 0.43, "PBEsol": 0.44}, {"member": "bare anatase TiO₂(101)", "note": "2p3/2 of surface Ti bonded to 5 O, and to F of the species; its sort is unchecked against measurements", "r²SCAN": -0.03, "HSE06": -0.08, "PBEsol": -0.02}, {"member": "bare monoclinic ZrO₂(-111)", "note": "3d5/2 of surface Zr bonded to 6 O, and to F of the species; its sort is unchecked against measurements", "r²SCAN": 0.21, "HSE06": 0.23, "PBEsol": 0.2}, {"member": "bare monoclinic HfO₂(-111)", "note": "4f7/2 of surface Hf bonded to 6 O, and to F of the species; its sort is unchecked against measurements", "r²SCAN": 0.3, "HSE06": 0.33, "PBEsol": 0.29}], "agreement": {"margin": 0.1, "all methods": {"on_each_member's_sign": {"agree": 3, "disagree": 0, "too_close_to_tell": 1}, "on_each_pair's_order": {"agree": 4, "disagree": 0, "too_close_to_tell": 2}}, "HSE06 against r²SCAN": {"on_each_member's_sign": {"agree": 3, "disagree": 0, "too_close_to_tell": 1}, "on_each_pair's_order": {"agree": 4, "disagree": 0, "too_close_to_tell": 2}, "mean_difference": 0.02, "mean_absolute_difference_as_percent_of_the_mean_size": 20.2, "mean_absolute_difference_in_changes_between_members_as_percent_of_their_mean_size": 32.5}, "PBEsol against r²SCAN": {"on_each_member's_sign": {"agree": 3, "disagree": 0, "too_close_to_tell": 1}, "on_each_pair's_order": {"agree": 4, "disagree": 0, "too_close_to_tell": 2}, "mean_difference": 0.02, "mean_absolute_difference_as_percent_of_the_mean_size": 13.5, "mean_absolute_difference_in_changes_between_members_as_percent_of_their_mean_size": 26.0}}}]}